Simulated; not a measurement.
{"formula": "HfIrSn", "space_group": "P-62m", "property": "surface energy and work function", "of": {"face": "(1 0 -1 0)", "termination": "Hf, with Ir at 0.39 Å beneath it as cut"}, "method": {"name": "r²SCAN on a slab", "program": "dft", "known_error": "In our r²SCAN tests, work functions were 0.2 eV too low on average and up to 0.7 (37 faces of 16 crystals), and five elements' mean surface energies within 21% of measurement; compounds' are untested."}, "notes": ["The surface stress is rough: in our test on one face of a metal, it went from 0.8 to 1.9 N/m with the mesh and the thickness.", "The cut breaks 14.8 Hf–Ir (2.91 Å), 14.8 Hf–Sn (3.08 Å) and 7.4 Ir–Sn (2.71 Å) bonds per nm², for the two new faces together.", "The slab is bare and stoichiometric. A learned potential (PET-OMat) chose its cut and starting positions, from which r²SCAN relaxed it. A reconstruction may have been missed, and no other thickness was tried.", "The values leave out spin–orbit coupling.", "The remaining notes are on the crystal's structure and ground state.", "A real form can lie above another if it is made at high pressure or temperature. DFT can also misrank two forms, as r²SCAN puts rutile above anatase, and hcp Co above bcc."], "values": {"surface_energy_J_per_m2": 1.7, "work_function_eV": 4.13, "tensile_surface_stress_averaged_over_directions_N_per_m": 2.0, "outer_atoms_move_out_from_slab_middle_A": {"Hf": -0.25}}, "structure": {"cell": {"a": 7.302, "c": 3.697}, "sites": [["Hf", "3f", 0.3945, 0, 0], ["Ir", "1a", 0, 0, 0], ["Ir", "2d", "1/3", "2/3", 0.5], ["Sn", "3g", 0.7326, 0, 0.5]], "relaxed_in": "r²SCAN", "starting_structure": "a calculated one from the Materials Project", "slab": {"atoms": 18, "thickness_A": 12.6, "surface_cell": {"a": 3.7, "b": 7.3, "gamma": 90.0}}}, "ground_state": {"method": "r²SCAN", "program": "dft", "energy_above_hull_meV_per_atom": 43, "magnetic_order": "none"}, "notes_on_the_results": {"notes": ["The remaining notes are on the crystal's structure and ground state.", "The crystal lies 43 meV per atom above another structure of this formula, one from OQMD in space group F-43m."]}, "run_times": {"this_property": ["The learned potential PET-OMat, first guess at the structure, which DFT may not use (9 atoms): 8 s on 4 vCPUs (AMD EPYC).", "The learned potential PET-OMat, screening and relaxations of candidate slabs, 3 runs (at most 112 atoms): from 32 s (1 face) to 5.5 min (11 faces) on 16 vCPUs (AMD EPYC), summing to 6.9 min.", "r²SCAN relaxation in a fixed cell, 3 runs (cell with vacuum): from 29 s (18 atoms, 50 k-points, 5 steps) to 2.3 min (36 atoms, 25 k-points, 8 steps) on 16 vCPUs (AMD EPYC), summing to 3.3 min.", "r²SCAN single point, 3 runs (cell with vacuum): from 26 s (27 atoms, 64 k-points) to 1.7 min (36 atoms, 49 k-points) on 16 vCPUs (AMD EPYC), summing to 2.7 min.", "r²SCAN single point, 3 runs (9 atoms): from 48 s (1,152 k-points) to 2.5 min (1,320 k-points) on 4 vCPUs (AMD EPYC), summing to 5.8 min.", "Together these used 3.9 vCPU-hours.", "These runs were for 3 cuts of its faces together."]}}